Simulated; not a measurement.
{"formula": "Rh3Bi2S2", "space_group": "C2/m", "property": "plasma frequency and Fermi velocity", "method": {"name": "r²SCAN", "program": "The DFT code and BoltzTraP2 26.3.1", "known_error": "In our tests on 28 metals, its plasma frequencies missed the measured ones by 13% in the median and were mostly too high, most of all in the magnets Fe and FeSn, at 1.7 and 2.6 times the measured."}, "notes": ["BoltzTraP2 interpolated the bands from 221 irreducible k-points. The sums over the Fermi surface are at 300 K, without spin–orbit coupling. The plasma frequency is Drude's, unscreened. All electrons are taken to have one mean free path λ, which isn't calculated. Correlations that make electrons heavier are left out."], "values": {"plasma_frequency_eV": 2.48, "rms_fermi_velocity_1e5_m_per_s": 3.95, "resistivity_times_mean_free_path_1e-16_ohm_m2": 34.4, "lowest_plasma_frequency_eV": 1.83, "highest_plasma_frequency_eV": 2.96, "resistivity_times_mean_free_path_along_best_axis_1e-16_ohm_m2": 24.7, "resistivity_times_mean_free_path_along_worst_axis_1e-16_ohm_m2": 61.1}, "structure": {"cell": {"a": 11.357, "b": 8.442, "c": 7.993, "beta": 132.8}, "sites": [["Rh", "4e", 0.25, 0.25, 0], ["Rh", "4g", 0, 0.2275, 0], ["Rh", "4i", 0.2336, 0, 0.7469], ["Bi", "4i", 0.0037, 0, 0.2514], ["Bi", "4i", 0.4874, 0, 0.2237], ["S", "8j", 0.2259, 0.2689, 0.6918]], "relaxed_in": "r²SCAN", "starting_structure": "a calculated one from the Materials Project"}, "ground_state": {"method": "r²SCAN", "program": "dft", "energy_above_hull_meV_per_atom": 11, "magnetic_order": "none"}, "notes_on_the_results": {"notes": ["The plasma frequency is 2.96 eV along a, 2.52 along b and 1.83 normal to the ab plane, with a root mean square of 2.48.", "The resistivity times λ is 24.7 × 10⁻¹⁶ Ω m² along a, 33.1 along b and 61.1 normal to the ab plane, with a harmonic mean of 34.4.", "The remaining notes are on the crystal's structure and ground state.", "Spin–orbit coupling takes the ground state's density of states at the Fermi level from 0.30 to 0.38 per eV per atom."]}, "run_times": {"this_property": ["r²SCAN single point with band energies, 3 runs (14 atoms, 180 k-points): from 13 s (bands at 78 k-points) to 26 s (bands at 221 k-points) on 16 vCPUs (AMD EPYC), summing to 60 s.", "BoltzTraP2, band interpolation and Boltzmann transport, 2 runs (14 atoms, 5 bands): 3 s (78 irreducible k-points) and 3 s (221 irreducible k-points) on 4 vCPUs (AMD EPYC).", "Together these used 16 vCPU-minutes."]}}